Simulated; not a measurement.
{"compound": "Gd(bipy)(C6H9O2)3", "formula": "C28H35GdN2O6", "g_per_mol": 652.8, "ligands_with_charges_guessed_from_their_bond_lengths": {"bipy": "c1ccnc(c1)-c1ccccn1, bound by 2 N in the start", "C6H9O2": "CCC(=O)C=C(C)[O-], bound by 2 O in the start"}, "crystal": "This packing is hypothetical. The start is the measured structure of Er(bipy)(C6H9O2)3 (at 293 K, Silva et al., 2014, doi:10.1039/c4dt00168k; COD 7029660), with its Er replaced by Gd. A real crystal of the compound, if there is one, may pack or join in another way, which would probably make it less volatile. As it's used here, it's in P2_1/c and is made of molecules, with 4 C28H35GdN2O6 in a primitive cell.", "method": "Plane-wave PAW DFT in VASP 6.6.1, at 520 eV, without spin–orbit coupling. rev-vdW-DF2 relaxed the crystal, with its cell and in its starting symmetry unless a mode at Γ proved clearly unstable, and the free molecule. r²SCAN-D4, r²SCAN+rVV10 and, in all but the dearest crystals, PBE0-D4 are single points on those structures. The compound is taken to stay this crystal and to evaporate whole: melting, other crystal forms, the loss of a ligand and decomposition weren't calculated, so a value doesn't show that it can be sublimed. Each molecule is in a cube that keeps it over 9 Å from its images, with a dipole correction. The crystal's k-mesh is 2×2×1 for its energies, in a primitive cell of 9.2×12.8×23.1 Å, and repeats over at least 10.5 Å for its relaxation. PBE0's exact exchange is cut off at 7 Å in both phases. No larger or smaller molecule was tried in the vapour. Its vibrations weren't calculated, so it has no vapour pressure, and the crystal's stability is untested.", "known_errors": ["In a check against measurements, rev-vdW-DF2 met our marks for enthalpies and temperatures, but missed our mark for changes between like compounds. They're mostly halides, carbonyls, cyclopentadienyls and β-diketonates, with no amide or alkoxide. Some vibrations, single points and gases' shapes were redone after its first scores.", "On 69 measured crystals the enthalpy's mean error was 13% in rev-vdW-DF2, 13% in r²SCAN-D4, 19% in r²SCAN+rVV10 and 11% in PBE0-D4, with biases of +8%, +3%, +17% and +3%. Part of that is the measurements', as two of one compound differ by 13% on average, in the 39 that have several. In rev-vdW-DF2 the change between 92 like pairs was off by 14 kJ/mol (81% of its mean size), with the right sign in 40 of the 53 changes of 10 kJ/mol or more.", "On 29, the kelvins at which a measured pressure is reached were off by 8%, 12%, 8% and 12%, in that order of methods, and the pressures by a mean 1.0, 1.6, 1.0 and 1.7 powers of ten. For the 16 metal-organics, hypothetical packings included, log10 of the calculated pressure over the measured one averaged +1.2, +1.9, +0.1 and +2.4, and 9 M(acac)3's entropies of sublimation were 12 to 20% too high, which r²SCAN+rVV10's high enthalpies offset.", "Hypothetical packings were off by 24% in 25 enthalpies and 15% in 6 temperatures, in rev-vdW-DF2. The worst temperature, ZrBr4's, was off by -44%.", "A second DFT program, our DFT code, repeated 44 early crystals' static energies on the same structures. It differed by a mean 1.5% in r²SCAN+rVV10, but was always lower in rev-vdW-DF2: by 4 to 7% for compounds with carbon, and by up to 18% for halides.", "In small crystals, 680 eV (six tested) or finer grids (five) moved the static energies by 0.6% at most. Another 3 Å on the least vacuum and the mesh's least repeat (eleven) moved them by up to 0.3%, or 2% in SbI3. A larger cell for the vibrations moved six crystals' entropies by up to 1.6%, and their lowest optical modes by up to 7%, but in 39 whose first cell had forces of over 0.04 eV/Å it moved the entropy by up to 6%, and in 17 of those a low mode by 10 to 58%. ", "For a random 30 early molecules of over 35 atoms, a longer search of the gas's shapes, from another seed, gained at most 0.6 kJ/mol (0.3% of the static energy). "], "spin": {"net_unpaired_electrons": "0", "about": "No other spin of the crystal's own molecule was calculated. The 4f shell of Gd is held in the core, and isn't counted."}, "sublimation": [{"change": "Gd(bipy)(C6H9O2)3, crystal → Gd(bipy)(C6H9O2)3, gas", "static_energy_kJ_per_mol": {"rev-vdW-DF2": 215.1, "r²SCAN-D4": 201.8, "r²SCAN+rVV10": 226.6, "PBE0-D4": 195.7, "range": "30.9 kJ/mol, 15% of their mean size"}, "enthalpy_at_298_K_kJ_per_mol_guessed_as_2RT_less": {"rev-vdW-DF2": 210.1, "r²SCAN-D4": 196.9, "r²SCAN+rVV10": 221.6, "PBE0-D4": 190.8, "range": "30.8 kJ/mol, 15% of their mean size"}}], "parts_of_the_first_static_energy_kJ_per_mol": {"parting_the_rigid_molecules_in_rev-vdW-DF2": 231.2, "their_relaxing_in_the_gas_in_rev-vdW-DF2": -16.1, "the_D4_term_of_r²SCAN-D4": 117.0, "the_D4_term_of_PBE0-D4": 194.4}, "in_rev-vdW-DF2": {"mean_bonds_Å": {"relaxed_crystal": {"Gd–O": 2.35, "Gd–N": 2.588}, "gas": {"Gd–O": 2.338, "Gd–N": 2.603}}, "crystal": {"density_g_per_cm3": 1.588, "short_contacts_between_molecules_Å": {"O···H": 2.28, "C···H": 2.63, "C···C": 3.25}, "space_group": "P2_1/c", "hall_symbol": "-P 2ybc", "cell_Å_and_degrees": [9.23, 23.071, 15.565, 90.0, 124.515, 90.0], "fractional_sites": "Gd 0.2846 0.8509 0.1640; O 0.4695 0.7861 0.1520; O 0.3031 0.8641 0.3201; O 0.2962 0.8984 0.0358; O 0.2445 0.7591 0.2136; O 0.5647 0.8883 0.2844; O 0.2110 0.9492 0.1649; N 0.0707 0.7965 0.9881; N 0.9591 0.8486 0.0966; C 0.8782 0.7094 0.8420; C 0.6077 0.8458 0.0299; C 0.0412 0.7263 0.8642; C 0.7309 0.8779 0.1176; C 0.8101 0.7381 0.8905; C 0.6631 0.8146 0.9771; C 0.4022 0.6914 0.1802; C 0.5528 0.9249 0.4238; C 0.2566 0.9993 0.0486; C 0.1325 0.7697 0.9386; C 0.9043 0.8787 0.1470; C 0.9082 0.7823 0.9620; C 0.8411 0.8159 0.0135; C 0.4871 0.7309 0.1537; C 0.3944 0.8986 0.3970; C 0.2847 0.9510 0.0051; C 0.2842 0.7071 0.2065; C 0.6286 0.9188 0.3673; C 0.2213 0.9962 0.1257; C 0.6027 0.7073 0.1217; C 0.3219 0.9123 0.4609; C 0.3006 0.9600 0.9148; C 0.0054 0.6512 0.1228; C 0.7465 0.0054 0.3300; C 0.1832 0.0464 0.2574; C 0.1901 0.6593 0.2230; C 0.7936 0.9528 0.4016; C 0.1902 0.0530 0.1625; H 0.8007 0.6749 0.7864; H 0.4709 0.8458 0.0050; H 0.0995 0.7063 0.8268; H 0.6914 0.9015 0.1621; H 0.6824 0.7250 0.8730; H 0.5690 0.7895 0.9078; H 0.4276 0.6453 0.1791; H 0.6215 0.9523 0.4933; H 0.2529 0.0420 0.0174; H 0.2627 0.7836 0.9611; H 0.0059 0.9040 0.2138; H 0.5326 0.7108 0.0361; H 0.6365 0.6615 0.1431; H 0.7235 0.7332 0.1568; H 0.2027 0.9393 0.4129; H 0.2811 0.8722 0.4800; H 0.4158 0.9362 0.5329; H 0.4329 0.9477 0.9366; H 0.2753 0.0051 0.8876; H 0.2062 0.9314 0.8503; H 0.9268 0.6909 0.1047; H 0.9349 0.6153 0.1303; H 0.0131 0.6418 0.0561; H 0.6664 0.9921 0.2475; H 0.8656 0.0273 0.3462; H 0.6694 0.0372 0.3413; H 0.0776 0.0164 0.2411; H 0.1589 0.0886 0.2799; H 0.3075 0.0285 0.3241; H 0.1797 0.6717 0.2879; H 0.2655 0.6187 0.2440; H 0.8609 0.9668 0.4834; H 0.8837 0.9239 0.3962; H 0.2946 0.0839 0.1783; H 0.0664 0.0721 0.0962"}, "gas": {"Gd(bipy)(C6H9O2)3": {"search": "The learned potential OrbMol-v2 relaxed 32 shaken starts, with any groups turned, and no other isomer tried. DFT relaxed the shape that it has in the crystal's start, and the potential's lowest. They ended within 0.3 kJ/mol.", "ligand_atoms_at_bonding_distance": "Gd has 2 N and 6 O", "dipole_D": 6.29, "structure_Å": "Gd 0.301 -0.235 0.008; O 2.199 0.163 -1.296; O -0.807 -2.283 -0.116; O 1.509 1.161 1.439; O -0.378 -0.308 -2.250; O 1.762 -1.799 0.882; O -0.697 -0.420 2.131; N -0.110 2.232 -0.739; N -2.151 0.603 -0.169; C -0.392 4.685 -2.022; C -4.821 1.257 -0.607; C 0.866 4.237 -1.627; C -4.480 0.045 -0.011; C -1.507 3.896 -1.751; C -3.807 2.136 -0.976; C 1.480 0.407 -3.552; C 0.524 -3.813 1.135; C 0.888 0.509 3.643; C 0.958 3.001 -0.988; C -3.129 -0.238 0.190; C -1.336 2.668 -1.098; C -2.471 1.780 -0.745; C 2.444 0.415 -2.524; C -0.628 -3.428 0.426; C 1.696 1.178 2.702; C 0.135 0.025 -3.370; C 1.656 -2.993 1.319; C -0.272 -0.220 3.320; C 3.882 0.741 -2.860; C -1.765 -4.415 0.275; C 2.874 1.993 3.187; C -2.092 0.746 -4.329; C 3.267 -2.604 3.222; C -1.291 -2.331 4.257; C -0.790 -0.024 -4.574; C 2.854 -3.536 2.078; C -1.108 -0.820 4.437; H -0.509 5.641 -2.535; H -5.866 1.519 -0.782; H 1.765 4.826 -1.812; H -5.240 -0.673 0.296; H -2.497 4.238 -2.051; H -4.060 3.091 -1.436; H 1.808 0.652 -4.563; H 0.552 -4.821 1.552; H 1.151 0.604 4.697; H 1.914 2.596 -0.649; H -2.798 -1.173 0.644; H 4.211 1.601 -2.255; H 4.033 0.963 -3.925; H 4.518 -0.111 -2.571; H -2.659 -4.016 0.784; H -2.020 -4.514 -0.791; H -1.531 -5.403 0.692; H 3.794 1.596 2.730; H 2.978 1.986 4.280; H 2.764 3.033 2.840; H -2.596 0.361 -3.430; H -2.777 0.647 -5.183; H -1.889 1.819 -4.176; H 3.461 -1.594 2.836; H 4.176 -2.974 3.722; H 2.468 -2.526 3.976; H -1.728 -2.547 3.272; H -1.951 -2.745 5.035; H -0.324 -2.855 4.311; H -1.026 -1.088 -4.757; H -0.271 0.354 -5.469; H 2.642 -4.550 2.450; H 3.685 -3.617 1.354; H -0.656 -0.594 5.416; H -2.096 -0.325 4.408"}}}, "run_times": ["r²SCAN single point on a molecule, to choose its spin, in VASP (72 atoms): 106 s on 32 vCPUs (AMD EPYC).", "rev-vdW-DF2 relaxation of a crystal and its cell in VASP (288 atoms): 6,778 s on 32 vCPUs (AMD EPYC).", "single points on a crystal, up to r²SCAN+rVV10, in VASP (288 atoms): 2,448 s on 32 vCPUs (AMD EPYC).", "single points on a crystal, up to PBE0, in VASP (288 atoms): 33,055 s on 32 vCPUs (AMD EPYC).", "rev-vdW-DF2 single point on a molecule in its crystal's shape, in VASP (72 atoms): 527 s on 32 vCPUs (Intel Xeon).", "a search of a molecule's shapes, with the learned potential OrbMol-v2 (72 atoms): 403 s on 8 vCPUs (AMD EPYC).", "rev-vdW-DF2 relaxation of a molecule in VASP, 2 runs (72 atoms): 2,521 to 4,447 s each on 32 vCPUs (Intel Xeon).", "single points on a molecule, up to r²SCAN+rVV10, in VASP (72 atoms): 914 s on 32 vCPUs (Intel Xeon).", "single points on a molecule, up to PBE0, in VASP (72 atoms): 1,115 s on 32 vCPUs (AMD EPYC)."]}